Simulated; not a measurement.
{"title": "Selective deposition: MoO₂Cl₂ [dichlorodioxomolybdenum] on a layer of the inhibitor butanal on bare Mo(110)", "layer": {"each_molecule_binds_by": "butanal → C₄H₇O* + ½ H₂", "molecules_in_the_full_cell": 9, "molecules_per_nm2": 5.9, "note": "The layer is taken as given here, whether or not it would form and last at a process's temperature."}, "notation": "A star marks what is bound to the surface, and an inhibitor's group is written as its formula in square brackets.", "series": [{"series": "Selective deposition: MoO₂Cl₂ [dichlorodioxomolybdenum] on a layer of butanal on each surface", "what_changes": "the surface"}, {"series": "Selective deposition: each precursor on a layer of butanal on bare Mo(110)", "what_changes": "the precursor"}, {"series": "Selective deposition: MoO₂Cl₂ [dichlorodioxomolybdenum] on a layer of each inhibitor on bare Mo(110)", "what_changes": "the inhibitor"}], "method": {"slab": "The slab was cut from the bulk crystal, with 4 atomic layers. The lowest 2 are held at the bulk's places. Its pattern was then repeated in a wider cell. Learned potentials proposed the layer's packing. For this record DFT relaxed all but the 44 held atoms of the slab's 196 (Mo₈₈C₃₆H₆₃O₉), in a periodic cell of 12.96 by 13.34 Å at 117° (1.54 nm²) that is 30 Å high. Those atoms and that height are the full layer's.", "dft": "Plane-wave PAW DFT, with a cutoff of 540 eV (around which the plane waves fade out), a 2×2 mesh of k-points shifted from Γ by 0.5 and 0.5 of a step, Gaussian smearing of 0.2 eV and a dipole correction. Each gas is one molecule in a box, at the same cutoff. Structures were converged on r²SCAN+rVV10's own forces, to 0.05 eV/Å, or at worst 0.1, unless a doubt says otherwise, by our optimiser, in which a learned potential only chooses the next point. Each energy is then a single point with a search for lower electronic states, magnetic ones included. The values in optB88-vdW and rev-vdW-DF2 are such single points on r²SCAN+rVV10's structures, and not those methods' own minima or saddles.", "search": "The structures were proposed by the potential PET-MAD (PET-MAD-S 1.6, learned from r²SCAN without spin), with D3(BJ) added. For binding, the whole precursor was dropped on the layer from up to 28 starts, and the lowest were briefly annealed with the layer. A reaction's own start counts as bound too, unless the potential's way in to it has a hump that would hinder it. A lower start behind such a hump is noted, or listed as a reaction if it binds by over 1.8 eV. Each search's energies count from the lowest, in DFT, of a few forms of the layer alone, among them any lower one that it had itself made. These reactions were searched, unless a note says otherwise: the sort that is fastest on the clean face and up to two others, at the roomiest places that the layer leaves, and the likeliest of a few sorts of attack on the inhibitor. For each, the precursor was lowered into the layer from up to 28 starts, held with its bonds half made, and annealed. The lowest structures were climbed to saddles, or scanned along those bonds. Where the top was low, the precursor was also drawn back out by stages, to look for a higher point on its way in. DFT then converged the best path's top and its products, but didn't follow the path between them. A saddle has a negative curvature in DFT along the reacting bonds, and may have soft unstable motions besides. Where none was reached, the top is a structure that springs held, without the springs' energy, which can lie above or below the true saddle. Where the way in has a top too, the values are for the one whose free energy at 500 K is estimated to be higher, and each rate takes whichever is higher by its own method and temperature. A second learned potential also annealed some of the best structures, and its structure is used where DFT found that clearly lower. A lower pose or path, or another reaction altogether, may exist.", "warnings": "The optimiser's points go through the program's interface for dynamics, which can warn of a trajectory's energy whenever the search jumps to an unrelated structure. A real change of electronic state at a given structure shows against its single point, and is then listed as a doubt.", "states": "All of these are r²SCAN+rVV10's, unless a key names another method. An atom's number is its place in the cell, and a bonded neighbour is any atom within about 1.3 times the sum of the covalent radii, which at a saddle can be a mere contact. Energies count from the surface before the step, with any arriving gas far away. Atoms' moments are Hirshfeld's. The dipole is the whole cell's, and is positive where its positive end is on top. The room above a site is the mean distance to the inhibitors' nearest heavy atom from points 1.5, 3 and 4.5 Å above it, each counted up to 6 Å. Positions are those of the precursor and the atoms that hold it, with the vacuum along +z.", "rates": "Rates are by transition-state theory, from each named method's energies on r²SCAN+rVV10's structures, with a value for each temperature. The spread is the range of the methods' logarithms. rev-vdW-DF2 and optB88-vdW are close kin, so their agreement shows little. Gases are ideal, with their translation, rigid rotation, symmetry number and spin. Vibrations from the clean face are r²SCAN+rVV10's harmonic ones for the same sort of state without the inhibitor, so they leave out any entropy that crowding takes. Estimated vibrations come from a rule of ours, which turns a gas's rigid motions into soft vibrations and is fitted to calculated ones, so their prefactors are only typical ones. On 919 calculated states, most of them outside that fit, it misses the free energy's thermal part by 12% on average (about 13-fold in a rate at 280 °C), and by far more with bulky ligands, so it's shifted to match a like calculated state where there is one. Every site is taken to cover 0.2 nm², to match the calculated one, to ignore its neighbours and to trap each molecule that strikes it while it's empty. Desorption follows from that by detailed balance. “At once” marks a constant over kT/h, about 10¹³ s⁻¹, where this theory fails and no spread is given. A reaction's rate is how fast an unreacted site is converted for good, if that were its only reaction. A product can fall back until its by-product leaves, or until a further step uses it up, which is assumed to take a second. Only the time that a site spends unreacted is counted, so a rate can exceed that step's. The rate includes the wait for a molecule, so it can't exceed the collisions, and methods that all reach that limit may still differ on the barrier. Tunnelling, other conformers and a weakly bound molecule's free gliding are left out, so the spread isn't the whole error. These are single steps on an ideal face, and not rates of growth."}, "known_errors": ["This method's transition states missed our check against measurements: r²SCAN+rVV10 put 18 of 19, mostly of small molecules on silicon and metals, lower against the gas than experiments do, and was off by 0.38 eV on average (76% of their mean size, or 3.7 decades in a rate at 250 °C), and rev-vdW-DF2 by 0.30 eV (59%). A second check judged r²SCAN+rVV10's mean errors by pass marks that we fixed beforehand. Its measurements are mostly of small molecules, and its desorptions mostly of weakly bound ones, near 200 K. The 55 free-energy barriers to desorption from metals were 22% off, mostly too high, which passes, but is no better than guessing one value for all (rev-vdW-DF2 was 30% off, mostly too low, and misses). Without Au and Ag r²SCAN+rVV10's error is 32%, which would miss. The 31 on bare oxides and graphite were 18% off, which passes (rev-vdW-DF2 was 29% off, and misses). The 20 prefactors of desorption were 1.5 decades off, mostly too high, which only just passes, but is no better than guessing one value for all. The 16 free-energy barriers to a first reaction on metals were 26% off, mostly too low, which misses (rev-vdW-DF2 was 26% off, mostly too low, and misses). The 14 free-energy barriers to a layer's decomposition on metals were 51% off, mostly too high, which misses, and is no better than guessing one value for all (rev-vdW-DF2 was 50% off, and misses). The worst was four times too high, in a perfect layer that left its fragments no free site, and 3 more layers gave no value. The 10 chances that a precursor reacts at a collision were 4.2 decades off, too high in 8, which misses, and is no better than guessing one value for all (rev-vdW-DF2 was 4.0 decades off, too high in 8, and misses). About half of those references are our estimates from the dose that saturates a face, whereas the calculation is for its best site. The 12 chances that H₂ or CH₄ reacts at a collision with a metal were 1.6 decades off, too high in 12, which passes (rev-vdW-DF2 was 1.0 decades off, too high in 10, and passes). The 43 full layers' densities were 27% off, which misses. On metals the outcome was right for 42 of 43 molecules that react on heating, and 18 of 27 that leave whole, which misses. Another 5 of its slowest cases hadn't ended. No rate was checked for a precursor of Mo, Ru or Hf, on a native oxide, or for any precursor on a layer.", "The layer is one packing in a small periodic cell, on an ideal slab, and a missing molecule repeats in every cell. A real layer has a range of gaps, and boundaries and dirt, and can spread aside to make room. A co-reactant can also change it, as by hydrolysing a silane's remaining ligands. So these numbers don't say whether a real film grows. No barrier in a layer has been checked against a measurement.", "Forty cases on layers were searched again, from another seed and with twice the effort. In r²SCAN+rVV10, 76 bound states moved by 0.06 eV on average (5% of the binding), and three were lower by 0.2 to 0.9 eV. 126 reactions' tops moved by 0.15 eV (13% of their mean distance from the gas's level): 12 were lower by 0.2 to 1.3 eV, and 14 higher by 0.2 to 1.0. So the fastest rate at 250 °C moved over a hundredfold on 17 of 75 faces. Both searches share their potentials and their rules for sites, and can miss the same path.", "Outside the rates, energies are electronic ones, extrapolated to no smearing, with no zero-point, thermal or entropy terms and no spin–orbit coupling. They hold for this slab and coverage, and the slab's size wasn't varied for this case.", "These are calculated steps on ideal slabs, and no forecast of whether or where a film grows, even where the methods agree. A rule that we built on such steps called 22 of 50 published cases of selective deposition rightly (44%), where always saying “no selectivity” gets 25."], "on_the_full_layer": {"the_layer_alone": {"room_above_the_roomiest_site_Å": 1.9, "work_function_eV": 3.06, "dipole_e_Å": 1.51}, "binding": {"doubts": ["Some of these results are doubtful; see the notes after them."], "value": {"quantity": "adsorption energy of the whole precursor, which is negative where it binds", "eV": {"r²SCAN+rVV10": -0.73, "optB88-vdW": -0.78, "rev-vdW-DF2": -0.62}, "agreement": "The slab's 3 methods with dispersion agree on the sign, and span 0.16 eV, or 22% of r²SCAN+rVV10's value."}, "held_by": "the charge that it has traded with the surface, with no bond or hydrogen bond, going by distances", "shortest_distances_Å": {"its Mo to an inhibitor's C": 3.68}, "height_of_its_Mo_above_the_undisturbed_layer's_highest_heavy_atom_Å": 1.3, "bader_charge_of_the_bound_molecule_e": -0.43, "notes_on_the_results": {"doubts": ["The whole precursor binds more strongly once it has entered between the inhibitors, which is listed as a reaction.", "The bound precursor is partly or wholly an ion, with no bond to the face or the layer. Such ions repel, so this binding holds only for about one to a cell, and doesn't show that they would fill the sites. No hybrid checked that transfer of charge, which semilocal functionals tend to overstate."]}}, "reactions": [{"sort": "scission of its Mo–Cl bond", "equation": "MoO₂Cl₂ → MoO₂Cl* + Cl*"}, {"sort": "scission of its Mo–O bond", "equation": "MoO₂Cl₂ → MoOCl₂* + O*"}, {"sort": "an attack at the O that anchors the inhibitor, with a ligand going to the face's Mo", "equation": "[C₄H₇O]* + MoO₂Cl₂ → Cl* + [C₄H₇O]MoO₂Cl*", "outcome": "Its products didn't keep their bonds as DFT relaxed them."}, {"sort": "the whole precursor's entry between the inhibitors, to bind there", "equation": "MoO₂Cl₂ → MoO₂Cl₂*, between the inhibitors"}], "rates": {"celsius": [250, 400, 550], "gas_pressure_Pa": 10, "log10_collisions_with_a_site_per_second": [4.2, 4.2, 4.1], "the_whole_molecule": {"vibrations": "estimated", "entropy_of_adsorption_J_per_mol_K_at_400_C_and_1_bar": -163, "desorption": {"log10_prefactor_per_second_at_400_C": 16.4, "arrhenius_activation_energy_eV_at_400_C": {"r²SCAN+rVV10": 0.59, "rev-vdW-DF2": 0.47, "optB88-vdW": 0.63}, "log10_rate_constant_per_second": {"r²SCAN+rVV10": [10.7, 12.0, 12.8], "rev-vdW-DF2": [11.8, 12.9, "at once"], "optB88-vdW": [10.3, 11.7, 12.6], "spread": [1.5, 1.2, null]}}, "log10_share_of_sites_taken_if_it_did_not_react": {"r²SCAN+rVV10": [-6.5, -7.9, -8.7], "rev-vdW-DF2": [-7.6, -8.7, -9.4], "optB88-vdW": [-6.1, -7.6, -8.4], "spread": [1.5, 1.1, 1.0]}}, "reactions": [{"equation": "MoO₂Cl₂ → MoO₂Cl* + Cl*"}, {"equation": "MoO₂Cl₂ → MoOCl₂* + O*"}, {"equation": "MoO₂Cl₂ → MoO₂Cl₂*, between the inhibitors"}]}}, "on_the_layer_with_one_molecule_missing": {"the_layer_alone": {"room_above_the_roomiest_site_Å": 2.0, "work_function_eV": 3.11, "dipole_e_Å": 1.47}, "binding": {"doubts": ["Some of these results are doubtful; see the notes after them."], "value": {"quantity": "adsorption energy of the whole precursor, which is negative where it binds", "eV": {"r²SCAN+rVV10": -0.82, "optB88-vdW": -0.85, "rev-vdW-DF2": -0.64}, "agreement": "The slab's 3 methods with dispersion agree on the sign, and span 0.21 eV, or 26% of r²SCAN+rVV10's value."}, "held_by": "the charge that it has traded with the surface, with no bond or hydrogen bond, going by distances", "shortest_distances_Å": {"its Mo to an inhibitor's H": 3.01}, "height_of_its_Mo_above_the_undisturbed_layer's_highest_heavy_atom_Å": 0.4, "bader_charge_of_the_bound_molecule_e": -0.5, "notes_on_the_results": {"doubts": ["The bound precursor is partly or wholly an ion, with no bond to the face or the layer. Such ions repel, so this binding holds only for about one to a cell, and doesn't show that they would fill the sites. No hybrid checked that transfer of charge, which semilocal functionals tend to overstate."]}}, "reactions": [{"sort": "scission of its Mo–Cl bond", "equation": "MoO₂Cl₂ → MoO₂Cl* + Cl*"}, {"sort": "scission of its Mo–O bond", "equation": "MoO₂Cl₂ → MoOCl₂* + O*"}, {"sort": "an attack at the O that anchors the inhibitor, with a ligand going to the face's Mo", "equation": "[C₄H₇O]* + MoO₂Cl₂ → Cl* + [C₄H₇O]MoO₂Cl*", "outcome": "Its products didn't keep their bonds as DFT relaxed them."}], "rates": {"celsius": [250, 400, 550], "gas_pressure_Pa": 10, "log10_collisions_with_a_site_per_second": [4.2, 4.2, 4.1], "the_whole_molecule": {"vibrations": "estimated", "entropy_of_adsorption_J_per_mol_K_at_400_C_and_1_bar": -163, "desorption": {"log10_prefactor_per_second_at_400_C": 16.4, "arrhenius_activation_energy_eV_at_400_C": {"r²SCAN+rVV10": 0.67, "rev-vdW-DF2": 0.49, "optB88-vdW": 0.71}, "log10_rate_constant_per_second": {"r²SCAN+rVV10": [9.9, 11.4, 12.3], "rev-vdW-DF2": [11.7, 12.7, "at once"], "optB88-vdW": [9.6, 11.1, 12.1], "spread": [2.1, 1.6, null]}}, "log10_share_of_sites_taken_if_it_did_not_react": {"r²SCAN+rVV10": [-5.7, -7.2, -8.2], "rev-vdW-DF2": [-7.4, -8.6, -9.3], "optB88-vdW": [-5.4, -7.0, -8.0], "spread": [2.0, 1.6, 1.3]}}, "reactions": [{"equation": "MoO₂Cl₂ → MoO₂Cl* + Cl*"}, {"equation": "MoO₂Cl₂ → MoOCl₂* + O*"}]}}, "run_times": ["annealing of the layer with the learned potential PET-MAD and D3(BJ), 2 runs (184 to 196 atoms): 1,393 to 1,521 s each on 16 vCPUs (AMD EPYC).", "search for the precursor's poses on the layer with the learned potential PET-MAD and D3(BJ), 2 runs (189 to 201 atoms): 1,179 to 1,350 s each on 16 vCPUs (AMD EPYC).", "search for the precursor's reaction in the layer with the learned potential PET-MAD and D3(BJ), 6 runs (189 to 201 atoms): 4,243 to 5,587 s each on 16 vCPUs (AMD EPYC).", "r²SCAN+rVV10 relaxation of a molecule in the DFT code, with the learned potential PET-MAD choosing the steps (5 atoms): 22 s on 8 vCPUs (AMD EPYC).", "r²SCAN+rVV10 single point of a molecule in the DFT code, with a search for lower electronic states (5 atoms): 33 s on 8 vCPUs (AMD EPYC).", "r²SCAN+rVV10 relaxation, with the learned potential PET-MAD choosing the steps, 23 runs (184 to 201 atoms): 93 to 1,881 s each on 16 vCPUs (AMD EPYC, Intel Xeon).", "anneals by molecular dynamics, and relaxations with a learned potential, and not DFT, 8 runs (189 to 201 atoms): 162 to 208 s each on one shared H100.", "r²SCAN+rVV10 single point, with a search for lower electronic states, 16 runs (184 to 201 atoms): 1,537 to 3,390 s each on 16 vCPUs (AMD EPYC, Intel Xeon).", "r²SCAN+rVV10 relaxation, with the learned potential PET-MAD choosing the steps, 4 runs (189 to 201 atoms): 1,199 to 1,333 s each on 32 vCPUs (AMD EPYC, Intel Xeon).", "r²SCAN+rVV10 single point, with a search for lower electronic states, 8 runs (189 to 201 atoms): 431 to 2,617 s each on 32 vCPUs (AMD EPYC, Intel Xeon).", "r²SCAN+rVV10 held relaxation, with the learned potential PET-MAD choosing the steps, 3 runs (189 to 201 atoms): 288 to 499 s each on 16 vCPUs (AMD EPYC).", "r²SCAN+rVV10 search for a saddle in the DFT code, with the learned potential PET-MAD choosing the steps, 6 runs (189 to 201 atoms): 419 to 3,547 s each on 16 vCPUs (AMD EPYC).", "r²SCAN+rVV10 search for a saddle in the DFT code, with the learned potential PET-MAD choosing the steps, 2 runs (189 to 201 atoms): 948 to 3,590 s each on 32 vCPUs (AMD EPYC, Intel Xeon).", "rev-vdW-DF2 single point, with a search for lower electronic states, 5 runs (184 to 201 atoms): 786 to 2,294 s each on 16 vCPUs (AMD EPYC, Intel Xeon).", "optB88-vdW single point, with a search for lower electronic states, 5 runs (184 to 201 atoms): 718 to 2,409 s each on 16 vCPUs (AMD EPYC, Intel Xeon).", "rev-vdW-DF2 single point of a molecule in the DFT code, with a search for lower electronic states (5 atoms): 16 s on 8 vCPUs (AMD EPYC).", "optB88-vdW single point of a molecule in the DFT code, with a search for lower electronic states (5 atoms): 15 s on 8 vCPUs (AMD EPYC).", "rev-vdW-DF2 single point, with a search for lower electronic states, 11 runs (189 to 201 atoms): 270 to 2,043 s each on 32 vCPUs (AMD EPYC, Intel Xeon).", "optB88-vdW single point, with a search for lower electronic states, 11 runs (189 to 201 atoms): 342 to 1,657 s each on 32 vCPUs (AMD EPYC, Intel Xeon).", "r²SCAN+rVV10 held relaxation, with the learned potential PET-MAD choosing the steps, 2 runs (189 atoms): 753 to 936 s each on 32 vCPUs (AMD EPYC, Intel Xeon)."]}